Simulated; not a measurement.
{"formula": "PbTiO3", "space_group": "P4mm", "property": "a dopant's or impurity's charge states, levels and formation energy", "of": {"defect": "C on Pb's site"}, "series": ["Guests on Pb's site in PbTiO3 (P4mm)", "C on Pb's site in different crystals"], "results": {"r²SCAN": {"method": {"name": "r²SCAN supercell at one k-point, searched from several starting structures in PBEsol, corrected for its size, and set against HSE06's band edges, with the energies of the states that are stable or nearly so from a larger supercell of 115 atoms", "program": "VASP 6.6.1 for the supercells and the alignment of the band edges, and our DFT code for the host's permittivities, gap in HSE06 and competing phases, with our own scripts for the search, the relaxations and the size correction", "known_error": "As it's run here, against 16 measured levels of s and p elements on a site (12 in Si or Ge), this method was 0.09 eV off on average, or 7% of the gap (34% at worst), where guessing mid-gap is 31% off. That passed our mark. It gave no value for 2 more. The tests of the method as it's run here weren't blind: the calculation, and our rules for which values count, were refined after results on those cases had been seen, though nothing was fitted to them. Formation energies were checked only for 8 interstitial 3d metals in Si, and were 0.43 eV (16%) from measured ones on average, and mostly too low.", "formation_energies": "They are VASP's, all lowered by 0.22 eV, which is our DFT code's difference from it on single points at a charge of +2, each with its own elements. That is because VASP's PAW files here are lighter."}, "values": {"host_band_gap_in_HSE06_eV": 3.06, "stable_charges": [2, 0, -2], "further_charges_may_be_stable": true, "transition_levels": [{"charges": "+2/0", "above_valence_band_eV": 2.44, "below_conduction_band_eV": 0.62}, {"charges": "0/-2", "above_valence_band_eV": 2.53, "below_conduction_band_eV": 0.53}], "formation_energy_with_fermi_level_at_valence_band_top_eV": {"+2": -0.59, "0": 4.28, "-2": 9.34}, "formation_energy_with_fermi_level_in_mid_gap_eV": 2.46, "growth_for_these_energies": {"favours_the_defect": "most", "chemical_potentials_from_elements_at_0_K_eV": {"C": 0.0, "Pb": -0.32}, "in_equilibrium_with": ["elemental C", "solid PbCO₃ from the Materials Project", "solid PbTi₃O₇ from the Materials Project"]}}, "bader_charges": {"method": "Bader's partition of r²SCAN's density in our DFT code, on VASP's structures and spins, in units of e. They are usually much smaller than formal charges.", "by_the_cell's_charge": {"+2": {"guest": 2.33, "atom_that_it_replaces": 1.43, "nearest_neighbours": [{"element": "O", "count": 3, "mean_charge": -1.28, "in_the_perfect_crystal": -1.27}]}, "0": {"guest": 1.15, "atom_that_it_replaces": 1.43, "nearest_neighbours": [{"element": "O", "count": 2, "mean_charge": -1.3, "in_the_perfect_crystal": -1.27}]}, "−2": {"guest": 0.27, "atom_that_it_replaces": 1.43, "nearest_neighbours": [{"element": "O", "count": 1, "mean_charge": -1.25, "in_the_perfect_crystal": -1.18}]}}}, "second_code": {"method": "Our DFT code repeated the stable states in r²SCAN as single points on VASP's structures and spins, with its own PAW files and its own energies of the elements. It then searched each for a lower electronic state, with the spin free and the atoms held. The structures, the band edges, any change in a larger supercell and any hydrogen-like estimate are taken from the first calculation, so those aren't checked.", "formation_energy_from_the_elements_in_mid_gap": {"VASP_eV": 3.0, "dft_eV": 2.78, "difference_as_percent": -7.3}, "search_by_charge": {"+2": "It found no state more than 0.05 eV lower.", "0": "It found no state more than 0.05 eV lower.", "−2": "It found no state more than 0.05 eV lower."}}}, "HSE06": {"method": {"name": "HSE06 supercell at one k-point, with the atoms relaxed from where r²SCAN left them after a search in PBEsol, and corrected for its size, with r²SCAN's changes of energy in a larger supercell of 115 atoms", "program": "Our DFT code, after the semilocal runs in VASP 6.6.1, with our own scripts for the search, the relaxations and the size correction", "known_error": "As it's run here, against 18 measured levels of s and p elements on a site (13 in Si or Ge), this method was 0.08 eV off on average, or 9% of the gap (36% at worst), and mostly too high, where guessing mid-gap is 32% off. That passed our mark. The tests of the method as it's run here weren't blind: the calculation, and our rules for which values count, were refined after results on those cases had been seen, though nothing was fitted to them."}, "values": {"host_band_gap_eV": 3.12, "stable_charges": null, "transition_levels": [{"charges": "+2/-2", "above_valence_band_eV": null, "below_conduction_band_eV": null}]}}, "DD-RSH-CAM": {"method": {"name": "DD-RSH-CAM supercell at one k-point, with the atoms relaxed from where r²SCAN left them after a search in PBEsol, and corrected for its size, with r²SCAN's changes of energy in a larger supercell of 115 atoms", "program": "Our DFT code, after the semilocal runs in VASP 6.6.1, with our own scripts for the search, the relaxations and the size correction", "known_error": "As it's run here, against 16 measured levels of s and p elements on a site (13 in Si or Ge), this method was 0.10 eV off on average, or 10% of the gap (42% at worst), and mostly too high, where guessing mid-gap is 31% off. That passed our mark. It gave no value for 2 more. The tests of the method as it's run here weren't blind: the calculation, and our rules for which values count, were refined after results on those cases had been seen, though nothing was fitted to them."}, "values": {"host_band_gap_eV": 3.86, "stable_charges": null, "transition_levels": [{"charges": "+2/-2", "above_valence_band_eV": null, "below_conduction_band_eV": null}]}}}, "agreement": "This defect has settled charges or levels only in r²SCAN, so no other functional confirms them.", "formation_energy_from_the_elements_in_mid_gap": {"about": "The guest comes from its element at 0 K, and any atom that it replaces returns to its own, so no compound limits their chemical potentials. The Fermi level is in the middle of HSE06's gap, and each method has its own lowest charge there. The elements have r²SCAN's structures and magnetic orders in each method, but for weak moments and moves worth under 0.05 eV, and any change that r²SCAN found in a larger supercell is added in each. Unless it's noted otherwise, the r²SCAN and rev-vdW-DF2 values are VASP's, shifted by our DFT code's difference from it on single points in r²SCAN. The HSE06 value comes from the same code and supercells as its levels, with no dispersion forces. The rev-vdW-DF2 value comes from single points in VASP on r²SCAN's structures and spins, at each charge within 0.5 eV of the lowest in r²SCAN. HSE06's and rev-vdW-DF2's formation energies haven't been checked against measurements. The shift of VASP's values is 0.22 eV downwards.", "r²SCAN": {"program": "VASP, shifted towards our DFT code", "charge": 2, "energy_eV": 2.78}, "HSE06": {"program": "our DFT code", "charge": 2, "energy_eV": 2.07, "by_charge_with_fermi_level_at_valence_band_top_eV": {"+2": -1.05}}, "rev-vdW-DF2": {"program": "VASP, shifted towards our DFT code", "charge": 2, "energy_eV": 2.72}, "agreement": {"on_the_sign": "they agree", "spread_eV": 0.71, "spread_as_percent_of_the_mean_size": 28}}, "explaining_quantities": {"about": "These are for the first supercell, and the charges that came out stable, except those whose energy is only an estimate. Each functional relaxes from the last one's structure, and stops once it's predicted to gain under 8 meV more (16 in r²SCAN, after its first step), so distances may be a few hundredths of an Å off its own minimum, or still the last one's. One k-point can split bonds that should be equal, by as much as 6% for a soft centre in a narrow gap, and so a splitting of that size doesn't show a real distortion. A guest's move off its site may be false too. Orbitals are Kohn–Sham ones at the supercell's one k-point, which misses the band edges, and count from that functional's own valence-band top with no correction for the cell's charge, so they aren't transition levels. The nearest atoms needn't all be bonded.", "host_band_edges_on_r²SCAN's_structure_with_the_mean_potentials_aligned": {"r²SCAN": {"valence_band_top_eV": 0.0, "conduction_band_bottom_eV": 2.14}, "HSE06": {"valence_band_top_eV": -0.37, "conduction_band_bottom_eV": 2.69}}, "host_static_permittivity_in_r²SCAN_principal_values": [16.8, 52.2, 52.2], "r²SCAN": {"moments_and_shares": "within VASP's atomic spheres", "nearest_atoms_of_the_replaced_atom_Å": {"O": [2.48, 2.49, 2.49, 2.49, 2.8, 2.8, 2.81, 2.81]}, "by_charge": {"+2": {"nearest_atoms_Å": {"O": [1.28, 1.29, 1.31, 2.87, 3.13], "Ti": [2.63, 2.63], "Pb": [3.14]}, "guest_off_its_site_Å": 1.55, "largest_move_of_a_host_atom_Å": 0.76, "the_cell's_moment_μB": 0, "highest_filled_orbital": {"eV": -0.53, "percent_on_the_guest": 0}, "lowest_empty_orbital": {"eV": 2.21, "percent_on_the_guest": 0}}, "0": {"nearest_atoms_Å": {"O": [1.36, 1.37, 2.71, 2.72, 2.73], "Ti": [2.59, 3.05, 3.06]}, "guest_off_its_site_Å": 1.05, "largest_move_of_a_host_atom_Å": 0.35, "the_cell's_moment_μB": 0, "highest_filled_orbital": {"eV": 0.43, "percent_on_the_guest": 50}, "lowest_empty_orbital": {"eV": 2.16, "percent_on_the_guest": 0}}, "-2": {"nearest_atoms_Å": {"O": [1.26, 2.89, 2.91, 3.02, 3.02], "Ti": [2.13, 2.7], "Pb": [2.55]}, "guest_off_its_site_Å": 2.43, "largest_move_of_a_host_atom_Å": 0.76, "the_cell's_moment_μB": 0, "highest_filled_orbital": {"eV": 1.06, "percent_on_the_guest": 24}, "lowest_empty_orbital": {"eV": 2.2, "percent_on_the_guest": 4}}}}, "HSE06": {"moments_and_shares": "Hirshfeld's and Voronoi's, in our DFT code", "nearest_atoms_of_the_replaced_atom_Å": {"O": [2.46, 2.46, 2.46, 2.46, 2.82, 2.82, 2.82, 2.82]}, "by_charge": {"+2": {"is_settled": false, "nearest_atoms_Å": {"O": [1.27, 1.28, 1.3, 2.87, 3.15], "Ti": [2.63, 2.64], "Pb": [3.16]}, "guest_off_its_site_Å": 1.53, "largest_move_of_a_host_atom_Å": 0.77, "the_cell's_moment_μB": 0, "highest_filled_orbital": {"eV": -0.58, "percent_on_the_guest": 0}, "lowest_empty_orbital": {"eV": 3.24, "percent_on_the_guest": 0}}, "-2": {"is_settled": false, "nearest_atoms_Å": {"O": [1.25, 2.9, 2.9, 3.01, 3.02], "Ti": [2.1, 2.71], "Pb": [2.58]}, "guest_off_its_site_Å": 2.47, "largest_move_of_a_host_atom_Å": 0.77, "the_cell's_moment_μB": 0, "highest_filled_orbital": {"eV": 0.87, "percent_on_the_guest": 36}, "lowest_empty_orbital": {"eV": 3.18, "percent_on_the_guest": 12}}}}, "DD-RSH-CAM": {"moments_and_shares": "Hirshfeld's and Voronoi's, in our DFT code", "nearest_atoms_of_the_replaced_atom_Å": {"O": [2.45, 2.45, 2.45, 2.45, 2.83, 2.83, 2.83, 2.83]}, "by_charge": {"+2": {"is_settled": false, "nearest_atoms_Å": {"O": [1.26, 1.27, 1.29, 2.87, 3.17], "Ti": [2.64, 2.65], "Pb": [3.15]}, "guest_off_its_site_Å": 1.54, "largest_move_of_a_host_atom_Å": 0.77, "the_cell's_moment_μB": 0, "highest_filled_orbital": {"eV": -0.57, "percent_on_the_guest": 0}, "lowest_empty_orbital": {"eV": 3.98, "percent_on_the_guest": 0}}, "-2": {"is_settled": false, "nearest_atoms_Å": {"O": [1.24, 2.91, 2.91, 3.01, 3.04], "Ti": [2.09, 2.72], "Pb": [2.6]}, "guest_off_its_site_Å": 2.48, "largest_move_of_a_host_atom_Å": 0.78, "the_cell's_moment_μB": 0, "highest_filled_orbital": {"eV": 0.84, "percent_on_the_guest": 36}, "lowest_empty_orbital": {"eV": 3.85, "percent_on_the_guest": 27}}}}}, "structure": {"host": {"relaxed_in": "r²SCAN", "relaxed_by": "our DFT code", "cell": {"a": 3.842, "c": 4.483}, "sites": [["Pb", "1a", 0, 0, 0], ["Ti", "1b", 0.5, 0.5, 0.4515], ["O", "1b", 0.5, 0.5, 0.8398], ["O", "2c", 0.5, 0, 0.3487]], "starting_structure": "a measured one from the Crystallography Open Database"}, "defect_in_r²SCAN": {"supercell_vectors_Å": [[7.685, -3.842, 4.483], [3.842, 7.685, -4.483], [-3.842, 7.685, 4.483]], "the_16_nearest_atoms_from_the_guest_by_charge_Å": {"+2": [["O", 1.17, -0.53, 0.03], ["O", -1.17, -0.53, 0.04], ["O", 0.0, 1.31, 0.0], ["Ti", -2.06, 1.56, 0.46], ["Ti", 2.09, 1.55, 0.38], ["O", 0.02, -2.86, 0.23], ["O", 1.98, 1.41, -1.97], ["Pb", 0.04, -0.49, 3.1], ["O", 1.95, 1.35, 2.14], ["O", -2.0, 1.48, -2.04], ["Ti", -1.86, -2.59, 0.47], ["O", -1.9, 1.39, 2.2], ["Ti", 1.89, -2.58, 0.44], ["O", 1.96, -2.51, -2.0], ["O", -1.9, -2.55, -2.01], ["O", 1.95, -2.44, 2.21]], "0": [["O", 0.37, 1.15, 0.63], ["O", -1.17, -0.36, 0.62], ["Ti", -1.61, 1.61, 1.23], ["O", -1.6, 1.61, -1.48], ["O", 0.48, -2.52, 0.93], ["O", 2.54, -0.47, 0.87], ["Ti", -1.44, -2.44, 1.14], ["Ti", 2.47, 1.45, 1.09], ["O", 2.46, 1.52, -1.43], ["O", -1.51, -2.5, -1.45], ["Ti", 2.37, -2.33, 1.18], ["Pb", -3.45, -0.43, -0.97], ["Pb", 0.43, 3.49, -0.94], ["O", -1.49, 1.49, 2.98], ["Pb", 0.44, -0.42, 3.66], ["O", 2.46, -2.42, -1.45]], "-2": [["O", 1.23, -0.02, -0.28], ["Ti", 0.45, -0.04, -2.08], ["Pb", -1.51, -1.93, 0.71], ["Ti", 0.45, -0.03, 2.66], ["O", -1.46, -0.2, 2.49], ["O", -1.55, -0.05, -2.47], ["O", 0.58, 1.85, 2.31], ["O", 0.48, 1.89, -2.31], ["O", 0.54, -1.99, 2.22], ["O", 0.46, -1.95, -2.3], ["Pb", 2.54, 1.96, 0.71], ["O", 2.44, -0.07, 2.23], ["Pb", 2.52, -2.08, 0.65], ["O", -3.33, -0.17, 0.0], ["O", 2.49, -0.05, -2.5], ["Ti", -3.32, -0.08, -1.76]]}}}, "notes": {"on all the methods": ["Charges from +2 to −2 were calculated, in a supercell of 60 atoms whose images lie 9.7 Å apart. There, at one mean-value k-point, away from Γ, VASP relaxed 60 defect structures with PBEsol, and then, with r²SCAN, the best at each charge that the defect held. A relaxation stops, often at its first step in the second functional, once it is predicted to gain under 4 meV more in the first or 8 meV in the second (16 after its first step), and that gain is counted. One that runs out of steps may have up to 50 meV left. The size correction (after Kumagai and Oba) uses a static permittivity of 17 to 52 by axis. Of the structures in PBEsol, 36 began from random distortions, at charges of +2, 0 and −2, and eight of these came to no usable end. Where PBEsol left other forms near the best there, the lowest few were relaxed in r²SCAN too. Last, four in PBEsol began from the best structure of a nearby charge. That stage, with its finds carried to nearby charges, lowered the first supercell's own state by 1.01 eV at −2.", "At a charge of −2 it has moved so far that it is really an interstitial beside a vacancy.", "An electron that might trap itself beside it wasn't sought.", "Only the nearest neighbours are listed, so longer bonds may be left out.", "Every value leaves out spin–orbit coupling, which in r²SCAN narrows the host's gap by 0.02 eV (1%).", "The host was relaxed with its symmetry kept. On a coarser k-mesh that both codes took, VASP's gap with the supercell's PAW files differs from our DFT code's in HSE06 by −0.065 eV (−2.1%), and in DD-RSH-CAM by −0.062 eV (−1.7%). The conduction-band bottom is set by our DFT code's gap, so depths below it from VASP's cells would change by as much against VASP's own.", "DD-RSH-CAM's share of exact exchange comes from the electronic permittivity in r²SCAN, and wasn't made self-consistent. Fitted to the screening in the random-phase approximation on r²SCAN's bands, its inverse range is 1.40 Å⁻¹.", "The search can still miss a lower structure. In 91 settled defects of a random sample, twelve further random starting structures at each charge that they held lowered the least energy at some Fermi level by over 0.1 eV in 11, in r²SCAN's first supercell. The median of those falls was 0.4 eV (17% of the gap), and the largest 1.9 eV. Counting unstable charges too, 27 of 424 states fell by over 0.1 eV. This record's values include no such further random structures.", "To scale any error here, 0.1 eV is 3.3% of this crystal's gap in HSE06. The tests and other runs of ours that the methods' notes cite mostly used earlier builds of the programs."], "on r²SCAN": ["Aligned by the mean electrostatic potential, HSE06's valence-band top lies 0.37 eV below r²SCAN's, and its conduction-band bottom 0.55 eV above r²SCAN's, whose gap is 2.14 eV with the supercell's settings. Unless it is said below, a deep level stays put while those edges move, so its depth changes by that edge's shift.", "With r²SCAN, VASP also relaxed the states that are stable or nearly so in a larger supercell, of 115 atoms whose images lie 12.2 Å apart, and corrected them likewise. That changed their energies by −0.02 eV at +2, −0.03 eV at +1, 0.00 eV at 0 and −0.07 eV at −2. The results include those changes, while the structures are the first cell's. Any other charge takes the change of the nearest one that was repeated. Counting from the valence-band top, the first cell alone gave (+2/0) unsettled at 2.43 eV; (0/−2) unsettled at 2.57 eV.", "The level (+2/0) is where those two charges cross, but the charge +1 may be stable between them, since its electron might trap itself in so polar a crystal, and no distortion that would trap it was calculated. The charge of 0 may not be stable at all, since the state at a charge of +1 may lie lower. The level (0/−2) is where those two charges cross, but the charge −1 may be stable between them, since its hole might trap itself in so polar a crystal, and no distortion that would trap it was calculated. The charge of 0 may not be stable at all, since the state at a charge of −1 may lie lower.", "At a charge of 0, it has 3 O at 1.36 to 2.71 Å, where Pb had 8 O at 2.48 to 2.81 Å (of which 5 O are now 2.72 to 3.74 Å away), and lies 1.1 Å off the site. At a charge of +2, it has 3 O at 1.29 Å, where Pb had 8 O at 2.48 to 2.81 Å (of which 5 O are now 2.87 to 3.77 Å away), and lies 1.6 Å off the site, and 2 O atoms have moved 0.7 to 0.8 Å towards the defect's site. At a charge of −2, it has 1 O at 1.26 Å, where Pb had 8 O at 2.48 to 2.81 Å (of which 7 O are now 2.89 to 5.10 Å away), and lies 2.4 Å off the site, and one O atom has moved 0.8 Å away from the defect's site.", "These further numbers aren't settled. By r²SCAN's own states, at +2, +1, 0 and −2, (+2/+1) lies 0.52 eV inside the conduction band. With a calculated band mass of 0.55 free-electron masses, a hydrogen-like model would bind the hole at a charge of −1 by roughly 0.023 eV.", "O₂ is taken as no richer than at 1000 K and 1 bar, and all else is at 0 K. With the Fermi level less than 0.30 eV above the valence-band top its energy is below zero, so it would form until it had pushed the Fermi level back.", "The level (0/−2) lies inside r²SCAN's own conduction band, and would leave the gap if it moved with that edge to HSE06's. In such a compound of Pb and Ti, HSE06's gap may be too wide as well as too narrow, and the levels' depths err with it. The edges' error also passes into the formation energies of charged states, and of those with a shallow or localised carrier.", "The chemical potentials rest on energies at 0 K in r²SCAN, by our DFT code, of the elements, the host and any competing phases, each relaxed within its symmetry and searched for lower magnetic states in small cells. Those phases were picked from lists of known and predicted crystals by earlier calculations and learned potentials' estimates, so one may have been missed. Unmeasured cells that seem to be only the host with a little of the guest weren't counted."], "on HSE06": ["Our DFT code then relaxed the perfect cell and four of the defect's structures in HSE06, on the same lattice. The perfect cell's atoms moved by up to 0.04 Å, which gained 0.22 eV, and the defect's structures were given the same moves beforehand. The valence-band top and the gap of 3.12 eV are HSE06's by our DFT code for the crystal's own cell, whose atoms were relaxed likewise, but on a k-mesh and with its symmetry kept. That widened the gap by 0.06 eV.", "At each structure's end our DFT code searched for a lower electronic state, with the net spin free. The atoms were held in that search, so it can miss a state that is lower only once they have moved. For the states that count it found none more than 0.03 eV lower.", "With r²SCAN, VASP also relaxed the states that are stable or nearly so in a larger supercell, of 115 atoms whose images lie 12.2 Å apart, and corrected them likewise. That changed their energies by −0.02 eV at +2, −0.03 eV at +1, 0.00 eV at 0 and −0.07 eV at −2. HSE06 wasn't run in that cell, and its energies at those charges are given the same changes. Any other charge takes the change of the nearest one that was repeated.", "As the Fermi level rises through the gap, the defect's charge seems to go from +2 to −2. (+2/−2) isn't settled: at a charge of +1, its electron might trap itself in so polar a crystal, and no distortion that would trap it was calculated. Whatever that state's energy, the charges +2 and 0 cross 2.67 eV above the valence-band top and 0.45 eV below the conduction-band bottom. The charge of +2 may not be stable at all, since the state at a charge of −1 may lie lower. The charge of −2 may not be stable at all, since the state at a charge of +1 may lie lower.", "Counting from the valence-band top, the study from r²SCAN's energies, in HSE06's gap of 3.06 eV on r²SCAN's structure, has (+2/0) unsettled at 2.44 eV; (0/−2) unsettled at 2.53 eV.", "At a charge of +2, it has 3 O at 1.28 Å, where Pb had 8 O at 2.45 to 2.83 Å (of which 5 O are now 2.87 to 3.81 Å away), and lies 1.5 Å off the site, and 2 O atoms have moved 0.8 Å towards the defect's site. At a charge of −2, it has 1 O at 1.25 Å, where Pb had 8 O at 2.45 to 2.83 Å (of which 7 O are now 2.90 to 5.12 Å away), and lies 2.5 Å off the site, and one O atom has moved 0.8 Å away from the defect's site.", "At a charge of 0 it can rearrange, but the best such structure that was found misses being stable by 0.02 eV where it comes nearest: it has 3 O at 1.34 to 2.74 Å, where Pb had 8 O at 2.45 to 2.83 Å (of which 5 O are now 2.73 to 3.78 Å away), and lies 1.1 Å off the site.", "The defect's own relaxation in HSE06 gained 0.08 eV at +2, 0.05 eV at +1, 0.03 eV at 0 and 0.09 eV at −2.", "These further numbers aren't settled. By HSE06's own states, at +2, +1, 0 and −2, (+2/−2) lies 0.46 eV below the conduction-band bottom, and (+2/+1) lies 0.78 eV inside the conduction band.", "In such a compound of Pb and Ti, HSE06's gap may be too wide as well as too narrow, and the levels' depths err with it."], "on DD-RSH-CAM": ["Our DFT code then relaxed the perfect cell and four of the defect's structures in DD-RSH-CAM, on the same lattice. The perfect cell's atoms moved by up to 0.05 Å, which gained 0.43 eV, and the defect's structures were given the same moves beforehand. The valence-band top and the gap of 3.86 eV are DD-RSH-CAM's by our DFT code for the crystal's own cell, whose atoms were relaxed likewise, but on a k-mesh and with its symmetry kept. That widened the gap by 0.10 eV. DD-RSH-CAM's share of exact exchange falls from 100% at short range to 17% at long range, which is the inverse of the crystal's electronic permittivity, and is half way between at 0.3 Å. Where a band edge is made of d levels whose shell isn't full, DD-RSH-CAM's gap can be far too wide: by 1 to 3 eV in the monoxides from MnO to NiO (Liu et al., 2020, J. Phys.: Condens. Matter 32, 015502). In our tests it is 0.7 eV too wide in TiO₂, whose shell is empty, and in LiCoO₂, whose cobalt has no moment, it is 6.5 eV where HSE06 gives 4.2.", "At each structure's end our DFT code searched for a lower electronic state, with the net spin free. The atoms were held in that search, so it can miss a state that is lower only once they have moved. For the states that count it found none more than 0.03 eV lower.", "With r²SCAN, VASP also relaxed the states that are stable or nearly so in a larger supercell, of 115 atoms whose images lie 12.2 Å apart, and corrected them likewise. That changed their energies by −0.02 eV at +2, −0.03 eV at +1, 0.00 eV at 0 and −0.07 eV at −2. DD-RSH-CAM wasn't run in that cell, and its energies at those charges are given the same changes. Any other charge takes the change of the nearest one that was repeated.", "As the Fermi level rises through the gap, the defect's charge seems to go from +2 to −2. (+2/−2) isn't settled: at a charge of +1, its electron might trap itself in so polar a crystal, and no distortion that would trap it was calculated. Whatever that state's energy, the charges +2 and 0 cross 3.00 eV above the valence-band top and 0.86 eV below the conduction-band bottom. The charge of +2 may not be stable at all, since the state at a charge of −1 may lie lower. The charge of −2 may not be stable at all, since the state at a charge of +1 may lie lower.", "Counting from the valence-band top, the study from r²SCAN's energies, in HSE06's gap of 3.1 eV, has (+2/0) unsettled at 2.44 eV; (0/−2) unsettled at 2.53 eV.", "At a charge of +2, it has 3 O at 1.27 Å, where Pb had 8 O at 2.44 to 2.84 Å (of which 5 O are now 2.87 to 3.83 Å away), and lies 1.5 Å off the site, and 2 O atoms have moved 0.8 Å towards the defect's site. At a charge of −2, it has 1 O at 1.24 Å, where Pb had 8 O at 2.44 to 2.84 Å (of which 7 O are now 2.91 to 5.14 Å away), and lies 2.5 Å off the site, and one O atom has moved 0.8 Å away from the defect's site.", "At a charge of 0 it can rearrange, but the best such structure that was found misses being stable by 0.09 eV where it comes nearest: it has 3 O at 1.33 to 2.75 Å, where Pb had 8 O at 2.44 to 2.84 Å (of which 5 O are now 2.73 to 3.83 Å away), and lies 1.1 Å off the site.", "The defect's own relaxation in DD-RSH-CAM gained 0.17 eV at +2, 0.10 eV at +1, 0.06 eV at 0 and 0.17 eV at −2.", "These further numbers aren't settled. By DD-RSH-CAM's own states, at +2, +1, 0 and −2, (+2/−2) lies 0.90 eV below the conduction-band bottom, and (+2/+1) lies 0.33 eV inside the conduction band."]}, "run_times": ["HSE06 single point, with a search for lower states, in our DFT code (60 atoms): 268 s on 8 vCPUs (AMD EPYC).", "HSE06 relaxation, with a search for lower states, in our DFT code, 5 runs (60 atoms): 445 to 1,450 s each on 8 vCPUs (Intel Xeon).", "HSE06 band edges of the host in our DFT code (5 atoms): 8 s on 16 vCPUs (AMD EPYC).", "HSE06 relaxation of the host's own cell in our DFT code (5 atoms): 46 s on 8 vCPUs (Intel Xeon).", "HSE06 band edges of the host in our DFT code (5 atoms): 23 s on 8 vCPUs (Intel Xeon).", "DD-RSH-CAM single point, with a search for lower states, in our DFT code (60 atoms): 494 s on 8 vCPUs (AMD EPYC).", "DD-RSH-CAM relaxation, with a search for lower states, in our DFT code, 5 runs (60 atoms): 577 to 1,318 s each on 8 vCPUs (Intel Xeon).", "DD-RSH-CAM band edges of the host in our DFT code (5 atoms): 13 s on 16 vCPUs (AMD EPYC).", "DD-RSH-CAM relaxation of the host's own cell in our DFT code (5 atoms): 74 s on 8 vCPUs (Intel Xeon).", "DD-RSH-CAM band edges of the host in our DFT code (5 atoms): 29 s on 8 vCPUs (AMD EPYC).", "HSE06 single point of a reference in our DFT code, 2 runs (1 to 4 atoms): 18 to 24 s each on 8 vCPUs (AMD EPYC).", "r²SCAN single point, with a search for lower states, in our DFT code, 4 runs (60 atoms): 52 to 74 s each on 8 vCPUs (AMD EPYC, Intel Xeon).", "r²SCAN single point of a reference in our DFT code, 2 runs (1 to 4 atoms): 4 s each on 8 vCPUs (AMD EPYC)."]}